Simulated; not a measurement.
{"formula": "Sr2TeAt2", "space_group": "P-3m1", "property": "effective masses", "method": {"name": "r²SCAN+rVV10 without spin–orbit coupling or phonons, as the bare bands' conductivity masses, averaged over each edge's carriers at 300 K", "program": "The DFT code and BoltzTraP2 26.3.1", "known_error": "Without spin–orbit coupling, masses in compounds of Tl, Pb, Bi, Po or At can be far off, and in our tests on two lead chalcogenides were about four times the measured ones or more."}, "notes": ["A carrier's mass is the harmonic mean over directions.", "The distance to the next band is the least at one k-point, among the states within 0.1 eV of the edge.", "Spin–orbit coupling on its heavy atoms can change the masses markedly.", "The remaining notes are on the crystal's structure and ground state.", "Nearly all the compounds of At from which the hull is built are copies of like elements' compounds, so a missing competing phase is likelier than usual.", "Spin–orbit coupling, left out unless a result names it, is strong in At. In our r²SCAN tests it raised four astatides' formation energies by 0.2 eV per At atom, lowered KAtF₄'s by as much, and narrowed the astatides' gaps by up to 0.9 eV.", "The gap in r²SCAN+rVV10 is typically 20 to 30% too narrow, by our tests.", "With spin–orbit coupling a gap in r²SCAN+rVV10 is usually too narrow, so it needn't be nearer the real one than the gap without."], "values": {"electron_mass_mₑ": 0.51, "electron_masses_by_direction_mₑ": {"in the ab plane": 0.43, "along c": 0.81}, "electron_density_of_states_mass_mₑ": 1.3, "effective_density_of_conduction_states_at_300_K_per_cm3": 3.6e+19, "conduction_bottom_at": "M", "distance_to_the_next_conduction_band_eV": 1.53, "hole_mass_mₑ": 0.81, "hole_masses_by_direction_mₑ": {"in the ab plane": 1.2, "along c": 0.5}, "hole_density_of_states_mass_mₑ": 0.82, "effective_density_of_valence_states_at_300_K_per_cm3": 1.9e+19, "valence_top_at": "Γ", "distance_to_the_next_valence_band_eV": 0.02}, "structure": {"cell": {"a": 4.753, "c": 11.136}, "sites": [["Sr", "2d", "1/3", "2/3", 0.172], ["Te", "1a", 0, 0, 0], ["At", "2d", "1/3", "2/3", 0.6534]], "relaxed_in": "r²SCAN+rVV10", "starting_structure": "a guess, made by putting other elements into another crystal's structure, with its cell estimated from like compounds, by learned potentials and a fit to DFT's volumes"}, "ground_state": {"method": "r²SCAN+rVV10", "program": "dft", "energy_above_hull_meV_per_atom": 2, "magnetic_order": "none"}, "run_times": {"this_property": ["r²SCAN+rVV10 single point with band energies, 2 runs (5 atoms, 50 k-points): 19 s (bands at 31 k-points) and 36 s (bands at 135 k-points) on 4 vCPUs (Intel Xeon).", "r²SCAN+rVV10 single point with band energies, 4 runs (5 atoms, 50 k-points): from 16 s (bands at 169 k-points) to 27 s (bands at 320 k-points) on 16 vCPUs (Intel Xeon), summing to 81 s.", "BoltzTraP2, band interpolation and Boltzmann transport (5 atoms, 4 bands, 546 irreducible k-points): 18 s on 4 vCPUs (Intel Xeon).", "Together these used 26 vCPU-minutes."]}}